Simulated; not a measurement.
{"material": "amorphous Zn₄₆Sn₂₆Ga₁₇In₁₁ oxide", "family": "amorphous oxide semiconductors", "design": {"base": "Zn", "second": "In", "second_percent": 11, "third": "Sn", "third_percent": 26, "fourth": "Ga", "fourth_percent": 17}, "nominal_atomic_percent": {"Ga": 7.08, "In": 4.58, "O": 58.33, "Sn": 10.83, "Zn": 19.17}, "method": "One cell of this glass, which learned potentials quenched from the melt and DFT then relaxed. One cell's values scatter about the glass's. Springs kept the hot anions from pairing. So fast a quench leaves more disorder than a real glass has, and the composition may really crystallise or unmix. VASP then calculated the cells in r²SCAN+rVV10 at one k-point, without spin. A cell counts as relaxed if no force is over 0.15 eV/Å. A learned potential proposes how the ions follow a strain or a field, and directions in which it slides are pinned. That can leave one cell's modulus a fifth too high. The moduli are Voigt's averages, an upper bound. Neighbours are counted within 1.32 times the cation's usual distance to its three nearest anions, and their means are over the cations. The mean bond length averages each kind of bond's median. The formation energy is from the elements' crystals and molecules, whose runs had their own cutoff and k-meshes, with no correction. The electrons' responses are plain r²SCAN's. ε∞ is from our DFT code, by perturbation theory on a 3×3×3 mesh, with the cells as VASP had relaxed them. The ions' part of κ is VASP's, with Born charges from a finite field at one k-point. The spectrum is VASP's, of independent electrons on a 3×3×3 mesh, with the empty bands raised by HSE06's shift. Tauc's line is fitted where α is 30,000 to 200,000 per cm, and no gap is given where it ends well below the cells' lowest transitions. The index is at 633 nm, from our DFT code's ε∞, with that spectrum's dispersion.", "check_against_measurements": {"summary": "Against measurements on dense films and bulk glasses of oxides and oxynitrides, this method's mean error, and its root-mean-square error in a change, were: density 1% low and 5% (45 cases); Young's modulus 18% low and 21% (29 cases); index 1% high and 3% (34 cases); dielectric constant κ 3% low and 37% (76 cases); Tauc gap 13% low and 23% (31 cases, and 1 with no value). Over amorphous materials of all sorts, they were 1% high and 2% for 50 bond lengths, and 1% high and 13% for 53 coordination numbers. No formation energy or thermal conductivity was compared. Those cases had ε∞ from VASP's finite field at one k-point, so the index and κ with our DFT code's ε∞ haven't been compared with measurements.", "properties": {"density": {"bar": "met", "least_change_taken_as_resolved": "12%"}, "Young's modulus": {"bar": "missed, with an error in a change of 21% (23% among films), against a bar of 11% and 64% for predicting no change", "least_change_taken_as_resolved": "26%"}, "refractive index": {"bar": "missed, with an error in a change of 4.1% among films, against a bar of 3.5% and 19% for predicting no change", "least_change_taken_as_resolved": "7%"}, "dielectric constant κ": {"bar": "missed, with an error in a change of 37% (45% among films), against a bar of 15% and 90% for predicting no change", "least_change_taken_as_resolved": "57%"}, "mean bond length": {"bar": "missed, with an error in a change of 2.7% among films, against a bar of 2% and 22% for predicting no change", "least_change_taken_as_resolved": "4%"}, "mean coordination number": {"bar": "missed, with an error in a change of 13% (15% among films), against a bar of 10% and 69% for predicting no change", "least_change_taken_as_resolved": "17%"}}}, "atoms_in_the_cell": {"Ga": 7, "In": 5, "O": 59, "Sn": 11, "Zn": 19}, "density_g_per_cm3": 6.017, "youngs_modulus_gpa": 116.108, "mean_coordination": 4.881, "mean_bond_length_angstrom": 2.021, "formation_energy_ev_per_atom": -1.732, "static_dielectric_constant": 12.808, "refractive_index": 2.084, "bulk_modulus_gpa": 106.78, "shear_modulus_gpa": 44.021, "electronic_dielectric_constant": 4.131, "hse06_gap_between_levels_at_gamma_ev": 2.482, "failures": [], "structure_from_the_learned_potential": {"cubic_cell_side_angstrom": 10.805, "positions_angstrom": {"Ga": [[1.997, 1.058, 3.952], [9.494, 0.042, 3.91], [7.647, 0.698, 9.994], [6.184, 9.318, 4.062], [10.796, 2.368, 5.885], [2.027, 9.297, 0.033], [7.197, 0.518, 2.265]], "In": [[8.887, 6.015, 0.572], [6.46, 4.342, 4.958], [5.688, 8.686, 0.455], [6.421, 3.374, 1.424], [10.711, 0.858, 1.049]], "O": [[6.967, 7.53, 3.808], [8.011, 4.646, 1.8], [9.859, 2.736, 1.34], [9.923, 9.118, 4.435], [4.325, 1.615, 10.465], [5.405, 4.608, 3.028], [2.593, 2.485, 8.166], [10.645, 3.875, 6.962], [8.525, 7.061, 6.111], [2.57, 4.739, 1.864], [4.47, 7.222, 1.416], [5.505, 3.907, 8.351], [4.45, 3.338, 5.237], [8.968, 10.68, 2.007], [2.324, 5.265, 7.118], [6.906, 1.477, 0.663], [9.194, 7.606, 2.022], [4.41, 8.371, 4.182], [0.293, 4.178, 3.0], [0.253, 5.752, 0.817], [0.032, 6.544, 4.529], [0.403, 9.573, 0.782], [5.342, 5.866, 5.921], [6.081, 9.827, 2.207], [7.416, 9.624, 10.536], [7.123, 2.709, 6.025], [5.95, 9.099, 6.225], [4.443, 6.239, 9.064], [2.627, 5.556, 4.342], [3.672, 0.412, 7.151], [10.771, 6.523, 8.006], [5.067, 0.147, 4.565], [8.329, 1.91, 8.64], [0.504, 0.362, 3.117], [2.433, 4.512, 10.11], [9.518, 0.154, 10.173], [1.613, 1.928, 0.612], [0.06, 0.904, 7.017], [2.291, 10.224, 4.743], [6.845, 6.811, 0.397], [2.317, 10.406, 9.35], [0.02, 3.644, 9.724], [7.23, 2.306, 3.104], [1.739, 2.368, 5.222], [1.709, 7.861, 2.619], [5.274, 4.481, 0.149], [9.583, 7.648, 10.054], [3.245, 2.008, 2.929], [8.41, 4.966, 4.353], [6.213, 0.551, 8.594], [9.639, 1.953, 4.496], [8.229, 5.043, 9.525], [8.614, 9.441, 7.808], [7.016, 7.204, 8.313], [7.628, 10.667, 4.195], [4.881, 9.113, 9.308], [3.173, 8.13, 6.679], [2.292, 7.614, 10.131], [3.364, 9.947, 1.127]], "Sn": [[0.889, 3.778, 0.823], [1.176, 5.995, 2.926], [3.523, 3.928, 3.549], [9.016, 7.505, 8.023], [1.401, 4.066, 8.382], [6.301, 5.641, 9.524], [9.224, 9.155, 0.583], [8.967, 7.267, 4.137], [9.137, 3.487, 3.124], [4.267, 0.209, 9.103], [3.98, 9.735, 5.75]], "Zn": [[1.636, 0.695, 7.967], [6.511, 1.3, 4.986], [4.251, 5.084, 7.356], [6.608, 2.395, 7.809], [9.187, 3.58, 8.767], [0.606, 6.774, 9.88], [9.497, 0.277, 8.138], [6.584, 7.266, 6.253], [3.522, 5.968, 0.208], [3.716, 6.841, 5.265], [4.076, 3.381, 9.756], [3.481, 7.832, 8.528], [0.924, 9.141, 3.796], [6.076, 6.402, 2.309], [3.387, 2.303, 6.382], [3.285, 1.103, 1.202], [3.519, 8.56, 2.51], [6.653, 9.391, 8.066], [0.547, 5.802, 6.232]]}}, "structure_relaxed_by_dft": {"cubic_cell_side_angstrom": 10.792, "positions_angstrom": {"Ga": [[2.001, 1.054, 3.953], [9.478, 0.044, 3.911], [7.649, 0.708, 9.977], [6.173, 9.315, 4.065], [10.779, 2.371, 5.871], [2.021, 9.281, 0.039], [7.183, 0.515, 2.266]], "In": [[8.876, 5.995, 0.564], [6.458, 4.347, 4.949], [5.678, 8.666, 0.452], [6.384, 3.366, 1.428], [10.705, 0.846, 1.041]], "O": [[6.952, 7.52, 3.816], [7.998, 4.615, 1.773], [9.858, 2.717, 1.351], [9.898, 9.101, 4.437], [4.336, 1.619, 10.46], [5.391, 4.609, 3.027], [2.594, 2.488, 8.159], [10.607, 3.866, 6.971], [8.51, 7.039, 6.11], [2.566, 4.727, 1.865], [4.464, 7.214, 1.421], [5.511, 3.903, 8.338], [4.451, 3.343, 5.238], [8.954, 10.661, 2.006], [2.316, 5.247, 7.099], [6.913, 1.49, 0.664], [9.17, 7.587, 2.025], [4.401, 8.363, 4.186], [0.284, 4.18, 3.003], [0.252, 5.745, 0.824], [0.037, 6.54, 4.518], [0.395, 9.547, 0.792], [5.334, 5.86, 5.912], [6.067, 9.806, 2.201], [7.401, 9.612, 10.526], [7.127, 2.719, 6.01], [5.937, 9.102, 6.225], [4.434, 6.224, 9.049], [2.612, 5.553, 4.342], [3.669, 0.413, 7.15], [10.771, 6.513, 7.991], [5.037, 0.16, 4.554], [8.34, 1.908, 8.617], [0.504, 0.36, 3.113], [2.425, 4.506, 10.1], [9.515, 0.149, 10.157], [1.619, 1.925, 0.61], [0.071, 0.887, 6.982], [2.27, 10.21, 4.766], [6.84, 6.793, 0.395], [2.315, 10.391, 9.338], [0.004, 3.649, 9.718], [7.201, 2.312, 3.112], [1.746, 2.389, 5.211], [1.71, 7.858, 2.616], [5.254, 4.482, 0.149], [9.575, 7.633, 10.042], [3.255, 2.006, 2.93], [8.401, 4.977, 4.332], [6.21, 0.555, 8.587], [9.621, 1.956, 4.479], [8.226, 5.046, 9.483], [8.621, 9.412, 7.811], [6.998, 7.195, 8.304], [7.605, 10.665, 4.196], [4.88, 9.097, 9.298], [3.162, 8.117, 6.674], [2.297, 7.593, 10.129], [3.376, 9.936, 1.12]], "Sn": [[0.884, 3.769, 0.818], [1.174, 5.992, 2.91], [3.514, 3.926, 3.553], [9.002, 7.471, 8.019], [1.392, 4.063, 8.381], [6.292, 5.63, 9.51], [9.203, 9.133, 0.588], [8.953, 7.251, 4.138], [9.123, 3.486, 3.114], [4.268, 0.208, 9.105], [3.97, 9.724, 5.747]], "Zn": [[1.651, 0.676, 7.928], [6.466, 1.334, 4.954], [4.245, 5.071, 7.339], [6.615, 2.392, 7.792], [9.189, 3.599, 8.675], [0.613, 6.759, 9.868], [9.502, 0.271, 8.126], [6.566, 7.268, 6.244], [3.529, 5.945, 0.221], [3.708, 6.831, 5.256], [4.07, 3.373, 9.731], [3.474, 7.817, 8.518], [0.914, 9.128, 3.796], [6.071, 6.401, 2.319], [3.396, 2.3, 6.38], [3.295, 1.108, 1.206], [3.517, 8.559, 2.514], [6.652, 9.374, 8.068], [0.581, 5.819, 6.214]]}}, "run_times": ["r²SCAN response to a field in our DFT code, 4 runs (101 to 103 atoms): 28 to 32 s each on one H100."]}